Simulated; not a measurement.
{"formula": "BaZr(BO3)2", "space_group": "R-3", "property": "point defect", "of": {"defect": "Er on Ba's site"}, "method": {"name": "HSE06 supercell at one k-point, with the atoms held where r²SCAN left them after a search in PBEsol, and corrected for its size, with the 4f electrons of Er held in the core, as many as Er³⁺ has", "program": "VASP 6.6.1, with our DFT code for the band gap and the permittivities, and pydefect 0.10.1 for the correction", "known_error": "This sort of defect wasn't checked systematically, but donors' levels deeper than 0.1 eV were 0.3 eV from measured ones on average, and anion vacancies' 0.5 eV; any level at which the 4f shell of Er gains or loses an electron is missing, and so is any charge that needs one."}, "notes": ["Charges from +1 to −1 were calculated, in a supercell of 60 atoms whose images lie 9.7 Å apart. There, at one mean-value k-point, away from Γ, VASP relaxed twelve defect structures with PBEsol, and then, with r²SCAN, the best at each charge that the defect held. A relaxation stops, often at its first step in the second functional, once it is predicted to gain under 4 meV more in the first or 8 meV in the second, and that gain is counted. One that runs out of steps may have up to 50 meV left. The size correction (after Kumagai and Oba) uses a static permittivity of 13.1 to 14.2 by axis.", "The remaining notes are on the crystal's structure and ground state.", "The gap in r²SCAN is typically 20 to 30% too narrow, by our tests."], "caution": "Some of these results are doubtful; see the notes after them.", "structure": {"cell": {"a": 5.182, "c": 16.957}, "sites": [["Ba", "3a", 0, 0, 0], ["Zr", "3b", 0, 0, 0.5], ["B", "6c", 0, 0, 0.2384], ["O", "18f", 0.0345, 0.4619, 0.9066]], "relaxed_in": "r²SCAN", "starting_structure": "a calculated one from the Alexandria database"}, "values": {"stable_charges": null, "transition_levels": null}, "ground_state": {"method": "r²SCAN", "program": "our DFT code", "energy_above_hull_meV_per_atom": 0, "magnetic_order": "none"}, "notes_on_the_results": {"notes": ["VASP then ran HSE06 on three of the defect's structures and on the perfect cell, with the atoms held. Those are the states that were stable in r²SCAN or might become so, and the hybrid hasn't tested any other charge. The valence-band top is the perfect cell's highest level, moved by r²SCAN's step from its k-point to the true top, and the gap of 6.1 eV is HSE06's by our DFT code.", "Its levels in HSE06 aren't settled, since not every run finished soundly.", "Counting from the valence-band top, the study from r²SCAN's energies, in the same gap, has (+1/0) at 4.74 eV; (0/−1) unsettled at 5.45 eV. That study's energy at a charge of 0 isn't plain r²SCAN's, whose self-interaction tends to spread a carrier. The trapped electron's energy is taken from its orbital, as calculated in the same structure without that carrier.", "These further numbers aren't settled. By HSE06's own states, at +1 and 0, (+1/0) lies 0.61 eV below the conduction-band bottom.", "Another form of this crystal is 1 meV per atom lower, so this one may be unstable to a distortion that this supercell can't hold."]}, "run_times": {"this_property": ["Our DFT code, r²SCAN single point (10 atoms, 81 k-points): 5 s on 4 vCPUs (Intel Xeon).", "Our DFT code, HSE06 single point with band energies (10 atoms, 50 k-points, bands at 1 k-point): 13 s on 16 vCPUs (Intel Xeon).", "Our DFT code, r²SCAN single point with band energies (10 atoms, 196 k-points, bands at 4 k-points): 8 s on 4 vCPUs (Intel Xeon).", "Our DFT code, r²SCAN DFPT Γ-point phonons, permittivity and Born charges with their ground state (10 atoms, 81 k-points, further k-points of its own for the field's response): 11 s on 16 vCPUs (AMD EPYC).", "pydefect, finite-size charge corrections, 20 runs: 1 to 5 s each on 4 vCPUs, summing to 52 s.", "Its runs, timed or not, include those on the perfect crystal, and the semilocal search for the defect's structures."]}}